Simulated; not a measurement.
{"formula": "Y6C2ON2", "space_group": "C2/m", "property": "electric field gradients and quadrupole couplings", "method": {"name": "r²SCAN", "program": "dft", "known_error": "In our tests on 74 crystals, 83 quadrupole couplings of various elements lay typically 10% from the measured ones, and within 25% four times in five, though small ones can be far off."}, "notes": ["The gradients are for atoms at rest. Vzz is the tensor's principal value of largest size. A coupling is the size of eQVzz/h, for the isotope's tabulated quadrupole moment Q (Stone, IAEA, INDC(NDS)-0833, 2021). A site's number counts its element's sites in the structure's order."], "caution": "Some of these results are doubtful; see the notes after them.", "values": {"sites": {"Y1": {"Vzz_1e21_V_per_m2": 11.4, "asymmetry": 0.11}, "Y2": {"Vzz_1e21_V_per_m2": -7.48, "asymmetry": 0.49}, "C": {"Vzz_1e21_V_per_m2": 0.47, "asymmetry": 0.99}, "O": {"Vzz_1e21_V_per_m2": -1.26, "asymmetry": 0.8, "isotope": "17O", "quadrupole_coupling_size_MHz": 0.781, "highest_NQR_line_MHz": 0.213}, "N": {"Vzz_1e21_V_per_m2": -0.74, "asymmetry": 0.26, "Vzz_axis": "at 45° to its shortest bond (to Y)", "isotope": "14N", "quadrupole_coupling_size_MHz": 0.367, "highest_NQR_line_MHz": 0.299}}}, "structure": {"cell": {"a": 6.131, "b": 10.597, "c": 6.091, "beta": 109.68}, "sites": [["Y", "4i", 0.2356, 0, 0.7643], ["Y", "8j", 0.2466, 0.1772, 0.2507], ["C", "4g", 0, 0.3328, 0], ["O", "2a", 0, 0, 0], ["N", "4h", 0, 0.1659, 0.5]], "relaxed_in": "r²SCAN", "starting_structure": "a calculated one from the Alexandria database"}, "ground_state": {"method": "r²SCAN", "program": "dft", "energy_above_hull_meV_per_atom": 27, "magnetic_order": "none"}, "notes_on_the_results": {"notes": ["By Löwdin's projections, N's p orbital along the axis of Vzz holds 1.44 electrons, and the two across it 1.42 each on average. These counts move charge from anions to cations, so they compare only between sites with like neighbours, and to about 0.03 electron. In our tests an imbalance of under 0.2 electron followed the gradient poorly.", "At Y1, Y2, C and O, a coarser mesh of k-points may change the gradient by up to a quarter, or by 0.04 × 10²¹ V/m² where it is small.", "Where the asymmetry is near 1, Vzz's sign and axis say little."]}, "run_times": {"this_property": ["r²SCAN single point with electric field gradients, 2 runs (11 atoms): 10 s (8×8×8 k-mesh) and 15 s (972 k-points) on 16 vCPUs (AMD EPYC).", "r²SCAN single point (11 atoms, 8×8×8 k-mesh): 15 s on 16 vCPUs (AMD EPYC).", "Together these used 11 vCPU-minutes."]}}